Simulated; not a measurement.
{"formula": "Sc5CS4", "space_group": "I4/m", "property": "orbital make-up of the electronic states", "method": {"name": "r²SCAN, with Löwdin's projections of the states", "program": "our DFT code", "known_error": "In our tests on 61 crystals, our DFT code and VASP agreed within 0.05 eV on a centre and 1 point on a share nine times in ten, but another choice of orbitals often changes a share by 10 to 60% of itself, and typically moves a centre by 0.1 eV, or by 0.3 for an early metal's d and 0.7 for a metal's p."}, "notes": ["Our DFT code projects the states on free atoms' orbitals, made orthogonal by Löwdin's method, and our own script averages over energy, so counts and shares are approximate.", "A shell's centre is the mean energy of the middle 80% of its filled states, over all its element's atoms, and its marks are the means around their 10% and 90% points. Its count includes its share of the bonds, so a formally empty shell has one too.", "Energies are from the Fermi level, and states are counted down to −17 eV. A shell may have gaps between its marks, so its centre is a mean and needn't be a level. Weight in a distant band can pull a mark far out, and the centre too.", "Densities of states are of both spins, and are converged to about 5%, except beside narrow peaks and in dips. Those at the Fermi level are averaged over about 0.1 eV, so beside a steep edge they take in its tail.", "The rest of the states lies in shells that aren't named, such as most elements' outer s, or in no orbital, as between the atoms. Most metals' empty p shells aren't projected on, so their neighbours' counts and shares take in part of that weight.", "The d shell of Sc is wide enough to take in part of the neighbours' states, so its weight in the filled states and at the Fermi level can be too high."], "values": {"filled_shells": {"Sc 3d": {"electrons_per_atom": 1.9, "centre_eV": null, "lower_mark_eV": null, "upper_mark_eV": -0.3}, "C 2p": {"electrons_per_atom": 3.5, "centre_eV": -2.8, "lower_mark_eV": -3.8, "upper_mark_eV": -2.5}, "S 3p": {"electrons_per_atom": 4.8, "centre_eV": -5.4, "lower_mark_eV": -6.8, "upper_mark_eV": -4.1}}, "states_at_the_fermi_level_per_eV_per_atom": 0.44, "mean_states_per_eV_per_atom_in_ranges_from_the_fermi_level": {"−1.5 to 0 eV": 0.2, "−0.3 to 0 eV": 0.36, "0 to 0.3 eV": 0.49, "0 to 1.5 eV": 0.68}, "shares_at_the_fermi_level_percent": {"Sc 3d": 88, "S 3p": 5, "C 2p": 1, "the rest": 6}, "states_at_the_fermi_level_per_eV_per_atom_of_its_element": {"Sc 3d": 0.77, "C 2p": 0.057, "S 3p": 0.056}}, "structure": {"cell": {"a": 8.11, "c": 5.118}, "sites": [["Sc", "2a", 0, 0, 0], ["Sc", "8h", 0.2343, 0.41, 0], ["C", "2b", 0, 0, 0.5], ["S", "8h", 0.0947, 0.697, 0]], "relaxed_in": "r²SCAN", "starting_structure": "a calculated one from the Open Quantum Materials Database"}, "ground_state": {"method": "r²SCAN", "program": "our DFT code", "energy_above_hull_meV_per_atom": 23, "magnetic_order": "none"}, "notes_on_the_results": {"notes": ["Part of Sc 3d lies far down, among the s bands, which pull its lower mark down to −9.8 eV, and can pull its centre too, which comes out at −3.66 eV, so neither is given as a value.", "Within 1.5 eV of the Fermi level the density of states, per eV and atom and averaged over about 0.1 eV, is highest (1.13) at the upper end of that range. Within 1.5 eV of the Fermi level it is lowest (0.036) at the lower end of that range."]}, "run_times": {"this_property": ["Our DFT code, r²SCAN single point with density of states (10 atoms, 8×8×8 k-mesh, 15×15×15 k-mesh for the density of states): 28 s on 16 vCPUs (AMD EPYC)."]}}